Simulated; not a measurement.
{"series": "infrared bands: dissociative adsorption, as the face changes (reaction: SiHCl₃(g) → SiHCl₂* + Cl*; crystal: Si; cover of the other sites: H)", "what_changes": "the face", "about": "These values are gathered from the members' own records, and the series may have further members that aren't given here. A pair of members is compared in the methods that have both. The methods disagree on it if two put it in opposite orders, each by more than any stated margin, and it's otherwise too close to tell if one is within that margin. Signs are counted likewise. A percentage is null where the mean size is within the margin. Agreement between methods doesn't show that they're right.", "quantities": [{"quantity": "the harmonic wavenumber of the mean M–H stretch of MH, after the step, in cm⁻¹", "methods_and_checks": ["Plane-wave PAW DFT on slabs in VASP 6.6.1, with each method's force constants at its own minimum, for the atoms around the named group alone. In the quantity's name, M stands for an added group's central atom, A for one of the face's own atoms other than C, N, O or a chalcogen, and Hal for a halogen. A mean is over r²SCAN+rVV10's modes of that motion, by our code's assignment, whatever their phase or intensity, so neither it nor a highest mode need be where a member's band peaks. The other methods' modes are matched to those. Anharmonicity, which these values lack, lowers a stretch of H by about 4%, or more if it's hydrogen-bonded. Against 31 measured bands of groups on semiconductors, r²SCAN+rVV10's wavenumbers (with anharmonicity for stretches of H, and otherwise harmonic) are a median 0.6% off, or 12 cm⁻¹, with 12 too high. 30 are within 6%, and the worst is 7% off. Of 23 differences of 20 cm⁻¹ or more between like bands, 23 have the right sign, and their median error is 30%. That passed our marks, which were a median of 2.5%, nine in ten within 6%, four signs in five, and differences to 50%."], "members": [{"member": "(110), at two bonded surface atoms (bare Si and bare Si)", "note": "Here it's the mean Si–H stretch of SiH on two Cl and Si.", "r²SCAN+rVV10": 2257.0, "rev-vdW-DF2": 2180.0, "PBEsol": 2168.0}, {"member": "(111), at two neighbouring top atoms (bare Si and bare Si)", "note": "Here it's the mean Si–H stretch of SiH on two Cl and Si.", "r²SCAN+rVV10": 2225.0, "rev-vdW-DF2": 2149.0, "PBEsol": 2146.0}], "agreement": {"margin": 10.0, "all methods": {"on_each_member's_sign": {"agree": 2, "disagree": 0}, "on_each_pair's_order": {"agree": 1, "disagree": 0}}, "rev-vdW-DF2 against r²SCAN+rVV10": {"on_each_member's_sign": {"agree": 2, "disagree": 0}, "on_each_pair's_order": {"agree": 1, "disagree": 0}, "mean_difference": -76.5, "mean_absolute_difference_as_percent_of_the_mean_size": 3.4, "mean_absolute_difference_in_changes_between_members_as_percent_of_their_mean_size": 3.1}, "PBEsol against r²SCAN+rVV10": {"on_each_member's_sign": {"agree": 2, "disagree": 0}, "on_each_pair's_order": {"agree": 1, "disagree": 0}, "mean_difference": -84.0, "mean_absolute_difference_as_percent_of_the_mean_size": 3.7, "mean_absolute_difference_in_changes_between_members_as_percent_of_their_mean_size": 31.2}}}, {"quantity": "the harmonic wavenumber of the highest heavy-atom stretch of Hal on A, after the step, in cm⁻¹", "methods_and_checks": ["Plane-wave PAW DFT on slabs in VASP 6.6.1, with each method's force constants at its own minimum, for the atoms around the named group alone. In the quantity's name, M stands for an added group's central atom, A for one of the face's own atoms other than C, N, O or a chalcogen, and Hal for a halogen. A mean is over r²SCAN+rVV10's modes of that motion, by our code's assignment, whatever their phase or intensity, so neither it nor a highest mode need be where a member's band peaks. The other methods' modes are matched to those. Anharmonicity, which these values lack, lowers a stretch of H by about 4%, or more if it's hydrogen-bonded. Against 31 measured bands of groups on semiconductors, r²SCAN+rVV10's wavenumbers (with anharmonicity for stretches of H, and otherwise harmonic) are a median 0.6% off, or 12 cm⁻¹, with 12 too high. 30 are within 6%, and the worst is 7% off. Of 23 differences of 20 cm⁻¹ or more between like bands, 23 have the right sign, and their median error is 30%. That passed our marks, which were a median of 2.5%, nine in ten within 6%, four signs in five, and differences to 50%."], "members": [{"member": "(110), at two bonded surface atoms (bare Si and bare Si)", "note": "Here it's the highest heavy-atom stretch of Cl on Si.", "r²SCAN+rVV10": 515.0, "rev-vdW-DF2": 495.0, "PBEsol": 506.0}, {"member": "(111), at two neighbouring top atoms (bare Si and bare Si)", "note": "Here it's the highest heavy-atom stretch of Cl on Si.", "r²SCAN+rVV10": 516.0, "rev-vdW-DF2": 495.0, "PBEsol": 509.0}], "agreement": {"margin": 10.0, "all methods": {"on_each_member's_sign": {"agree": 2, "disagree": 0}, "on_each_pair's_order": {"agree": 0, "disagree": 0, "too_close_to_tell": 1}}, "rev-vdW-DF2 against r²SCAN+rVV10": {"on_each_member's_sign": {"agree": 2, "disagree": 0}, "on_each_pair's_order": {"agree": 0, "disagree": 0, "too_close_to_tell": 1}, "mean_difference": -20.5, "mean_absolute_difference_as_percent_of_the_mean_size": 4.0, "mean_absolute_difference_in_changes_between_members_as_percent_of_their_mean_size": null}, "PBEsol against r²SCAN+rVV10": {"on_each_member's_sign": {"agree": 2, "disagree": 0}, "on_each_pair's_order": {"agree": 0, "disagree": 0, "too_close_to_tell": 1}, "mean_difference": -8.0, "mean_absolute_difference_as_percent_of_the_mean_size": 1.6, "mean_absolute_difference_in_changes_between_members_as_percent_of_their_mean_size": null}}}, {"quantity": "the harmonic wavenumber of the highest heavy-atom stretch of Hal on M, after the step, in cm⁻¹", "methods_and_checks": ["Plane-wave PAW DFT on slabs in VASP 6.6.1, with each method's force constants at its own minimum, for the atoms around the named group alone. In the quantity's name, M stands for an added group's central atom, A for one of the face's own atoms other than C, N, O or a chalcogen, and Hal for a halogen. A mean is over r²SCAN+rVV10's modes of that motion, by our code's assignment, whatever their phase or intensity, so neither it nor a highest mode need be where a member's band peaks. The other methods' modes are matched to those. Anharmonicity, which these values lack, lowers a stretch of H by about 4%, or more if it's hydrogen-bonded. Against 31 measured bands of groups on semiconductors, r²SCAN+rVV10's wavenumbers (with anharmonicity for stretches of H, and otherwise harmonic) are a median 0.6% off, or 12 cm⁻¹, with 12 too high. 30 are within 6%, and the worst is 7% off. Of 23 differences of 20 cm⁻¹ or more between like bands, 23 have the right sign, and their median error is 30%. That passed our marks, which were a median of 2.5%, nine in ten within 6%, four signs in five, and differences to 50%."], "members": [{"member": "(110), at two bonded surface atoms (bare Si and bare Si)", "note": "Here it's the highest heavy-atom stretch of Cl on Si.", "r²SCAN+rVV10": 561.0, "rev-vdW-DF2": 537.0, "PBEsol": 552.0}, {"member": "(111), at two neighbouring top atoms (bare Si and bare Si)", "note": "Here it's the highest heavy-atom stretch of Cl on Si.", "r²SCAN+rVV10": 566.0, "rev-vdW-DF2": 542.0, "PBEsol": 555.0}], "agreement": {"margin": 10.0, "all methods": {"on_each_member's_sign": {"agree": 2, "disagree": 0}, "on_each_pair's_order": {"agree": 0, "disagree": 0, "too_close_to_tell": 1}}, "rev-vdW-DF2 against r²SCAN+rVV10": {"on_each_member's_sign": {"agree": 2, "disagree": 0}, "on_each_pair's_order": {"agree": 0, "disagree": 0, "too_close_to_tell": 1}, "mean_difference": -24.0, "mean_absolute_difference_as_percent_of_the_mean_size": 4.3, "mean_absolute_difference_in_changes_between_members_as_percent_of_their_mean_size": null}, "PBEsol against r²SCAN+rVV10": {"on_each_member's_sign": {"agree": 2, "disagree": 0}, "on_each_pair's_order": {"agree": 0, "disagree": 0, "too_close_to_tell": 1}, "mean_difference": -10.0, "mean_absolute_difference_as_percent_of_the_mean_size": 1.8, "mean_absolute_difference_in_changes_between_members_as_percent_of_their_mean_size": null}}}]}